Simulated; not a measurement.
{"formula": "BiSn2Te3", "space_group": "Immm", "property": "optical response and colour of a metal", "method": {"name": "r²SCAN+rVV10", "program": "dft", "known_error": "In our tests on 21 metals, its reflectance near 633 nm missed the measured one by 4 percentage points in the median, but by 19 to 28 in copper, TiN and AuAl₂, and in an earlier test by 38 in VN."}, "notes": ["The spectrum is that of independent particles, without local fields or spin–orbit coupling. The free electrons' damping isn't calculated, but taken as 0.1 eV. The transitions between bands are smeared by 0.1 eV, and their lifetimes, which would smooth peaks and dips, are left out.", "A reflectance is a flat surface's at normal incidence, and the colour is that of its mirror reflection in daylight. They and ε are means over polarisations. The film is free-standing and has that mean ε, and the sunlight is AM1.5G. The sphere is far smaller than the wavelength, and a value for a range is a mean over photon energy.", "The lowest plasmon is taken as the first energy at which ε₁ rises through zero with an ε₂ under 2, or under 5 if that zero is sharp. The strongest peak of energy loss can lie far higher. Over 8 eV ε₁ often grazes zero, so the plasmon can be many eV wide, and another zero could have counted. Its energy hasn't been tested against measurement."], "values": {"unscreened_plasma_energy_of_free_electrons_eV": 5.16, "least_unscreened_plasma_energy_over_polarisations_eV": 3.75, "polarisation_of_plasmon_and_onset": "along a", "lowest_plasmon_eV": 14.89, "interband_onset_eV": null, "reflectance_percent": {"450 nm": 76, "550 nm": 74, "633 nm": 76, "650 nm": 76}, "permittivity_at_633_nm": {"ε1": -24, "ε2": 30}, "interband_ε2": {"0.5 eV": 40, "0.75 eV": 61, "1 eV": 36, "1.25 eV": 45, "1.5 eV": 59, "2 eV": 28, "3 eV": 9.6, "5 eV": 1.7}, "plasmonic_quality_−ε1/ε2_at_633_nm": 0.78, "colour_CIELAB": {"L*": 89, "a*": 1, "b*": -2, "C*": 2}, "sunlight_absorbed_by_an_opaque_piece_percent": 27, "daylight_through_a_10_nm_film_percent": 13, "width_of_hyperbolic_range_eV": 0.0, "absorption_of_a_small_sphere_in_water_um2_per_um3": {"400 to 700 nm": 8.7, "700 to 1350 nm": 2.7}, "mean_interband_ε2_from_800_to_2500_nm": 48}, "structure": {"cell": {"a": 4.694, "b": 6.374, "c": 12.84}, "sites": [["Bi", "2a", 0, 0, 0], ["Sn", "4i", 0, 0, 0.3335], ["Te", "2d", 0.5, 0, 0.5], ["Te", "4j", 0.5, 0, 0.1675]], "relaxed_in": "r²SCAN+rVV10", "starting_structure": "a calculated one from the Alexandria database"}, "ground_state": {"method": "r²SCAN+rVV10", "program": "dft", "energy_above_hull_meV_per_atom": 77, "magnetic_order": "none"}, "notes_on_the_results": {"notes": ["The free electrons' plasma energy is 5.16 eV (6.1 along a, 5.4 along b and 3.7 along c). The plasmon is given for light polarised along a, where the crystal conducts best. That polarisation's ε₁ first rises through zero at 1.18 eV, but with an ε₂ of 43 that is too damped to count as a plasmon. The lowest zero that is sharp, or has little loss, is the plasmon at 14.89 eV. By axis, the lowest plasmons are: none under 8 eV (a zero at 1.18 eV is too damped) along a, 5.63 eV (a zero at 0.58 eV is too damped) along b and 5.30 eV (a zero at 0.50 eV is too damped) along c.", "Up to 8 eV, the mean ε₂ of the transitions between bands has local peaks of 61 at 0.7 eV, 59 at 1.5 eV and 5.9 at 6.9 eV. For light polarised along a, the ε₂ of the transitions between bands is already over 1 at 0.3 eV, the lowest energy that is looked at, so no onset is given. A clear window, in which it stays under 1 just above the plasmon, is looked for only where the plasmon lies under 5 eV.", "Between 0.5 and 5 eV, a small sphere of it in water absorbs with its most prominent peak at 4.87 eV, where its cross-section for each volume is 244 μm² per μm³ and ε is −3.8 + 1.7i for the polarisation that absorbs most. The sphere's plasmon needs ε₁ near −3.5 and a small ε₂.", "From 5.31 eV to 6.77 eV, ε₁ is negative for one polarisation and positive for another, and that is the widest of several such stretches. But to count as hyperbolic it has to be larger in size than ε₂ in both, and no such range is 0.05 eV wide. Within that stretch it comes nearest at 5.65 eV, where ε is −0.95 + 2.0i along a, 0.10 + 2.3i along b and 1.2 + 2.6i along c.", "The remaining notes are on the crystal's structure and ground state.", "Spin–orbit coupling takes the ground state's density of states at the Fermi level from 0.39 to 0.24 per eV per atom."]}, "run_times": {"this_property": ["r²SCAN+rVV10 single point with independent-particle optics (6 atoms, 320 k-points, 160-point k-mesh for the optics, 100 bands, k·p interpolation between the k-points): 45 s on 4 vCPUs (AMD EPYC)."]}}